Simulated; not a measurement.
{"formula": "Fe12As5", "space_group": "R32", "property": "magnetic moments under pressure", "method": {"name": "r²SCAN, from cells of slightly less and more volume with the shape and atoms relaxed, at 0 K", "program": "dft", "known_error": "In our tests of r²SCAN on three strongly magnetic metals, the net moment's fall with pressure was within 12% of the measured one in two of them, but three times too small in YFe₂, and in 29 crystals whose d ln m/d ln V was 1 or more, another meta-GGA found no magnetic order in half, and typically differed by a factor of two in the rest."}, "notes": ["The remaining notes are on the crystal's structure and ground state.", "r²SCAN puts the magnetic metals Cr, Fe and Co too low in energy beside many of their compounds, so one that has been made can seem unstable, most of all where that element is among its competing phases.", "r²SCAN can give a metal moments that are too large, or that the real one lacks, and can choose the wrong order."], "values": {"log_moment_slope_with_log_volume": 0.92, "hydrostatic_bulk_modulus_GPa": 119}, "structure": {"cell": {"a": 6.783, "c": 16.659}, "sites": [["Fe", "3a", 0, 0, 0], ["Fe", "6c", 0, 0, 0.3851], ["Fe", "9e", 0.7621, 0, 0.5], ["Fe", "18f", 0.0175, 0.2695, 0.7541], ["As", "6c", 0, 0, 0.1415], ["As", "9d", 0.6549, 0, 0]], "relaxed_in": "r²SCAN", "starting_structure": "a measured one from the Crystallography Open Database"}, "ground_state": {"method": "r²SCAN", "program": "dft", "energy_above_hull_meV_per_atom": 72, "magnetic_order": "ferrimagnetic"}, "notes_on_the_results": {"notes": ["With 2% less and more volume (steps of 0.02 in ln V), and the shape and atoms relaxed, in the same magnetic order, the pressure changes by +2.45 and −2.29 GPa, which is a bulk modulus of 119 GPa. Each 1% of volume changes a by 0.28% and c by 0.45%.", "The integral of the spin density's size, which is 2.05 μB per atom, changes by −1.97% when squeezed and by +1.72% when stretched, so d ln m/d ln V is 0.92. The net moment changes by −0.191 and +0.123 μB per formula unit."]}, "run_times": {"this_property": ["r²SCAN relaxation in a fixed cell, 5 runs (17 atoms, 432 k-points, spin-polarised): from 60 s (1 step) to 2.8 min (4 steps) on 16 vCPUs (AMD EPYC), summing to 9.3 min."]}}